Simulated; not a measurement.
{"formula": "TiNbSn", "space_group": "P6_3/mmc", "property": "relaxed structure and formation energy", "method": {"name": "r²SCAN", "program": "dft", "known_error": "On alloys and other crystals with few anions or none in our tests, it missed measured formation enthalpies by 0.05 eV per atom and volumes by 1.5% on average. Its competing phases and elements may have used any of our builds. Put on one zero, their energies agreed within 0.13 meV per atom in nine of ten, but about one magnetic run in fifty ended in another state."}, "notes": ["A learned potential took the relaxation's first steps, and DFT finished it. No distortion of lower symmetry was looked for, except any that an order of spins or orbitals brings, so the crystal may be unstable against one.", "The values with spin–orbit coupling rest on a further run, with no atom moved. All the others leave it out.", "The hull is built from a list of measured and predicted phases of these elements, in the same method. Most of those were relaxed by a learned potential and then loosely by DFT, which in a few left the potential's cell as it was.", "In our tests the cohesive energies of 22 transition metals missed by 0.4 eV per atom on average, and a compound carries its elements' errors in proportion.", "The states at the Fermi level are averaged over about 0.1 eV.", "The formation energy is relative to ω-Ti (lower in r²SCAN than its usual form), bcc Nb and grey Sn.", "r²SCAN puts grey tin, the reference for Sn, about 0.1 eV per atom too far below white tin, the metal (against the real difference in Mehl et al., arXiv:2010.07168). So a metal's formation energy can be about 0.1 eV too high for each Sn atom, as our fit to measured intermetallics also finds, with a wide scatter. That changes its energy above the hull only where elemental Sn is a competing phase."], "values": {"formation_energy_eV_per_atom": -0.315, "energy_above_hull_meV_per_atom": 14, "cohesive_energy_eV_per_atom": 5.11, "band_gap_eV": 0.0, "states_at_fermi_level_per_eV_per_atom": 0.85, "unenhanced_sommerfeld_coefficient_mJ_per_K2_per_mol_of_atoms": 2.01, "density_g_per_cm3": 7.81, "volume_Å3_per_atom": 18.4, "magnetic_order": "none", "formation_energy_with_spin_orbit_eV_per_atom": -0.316, "band_gap_with_spin_orbit_eV": 0.0, "states_at_fermi_level_with_spin_orbit_per_eV_per_atom": 0.85, "dimensions_of_bonding": 3, "is_polar": false, "nearest_neighbours_Å": {"Ti–Sn": 2.75, "Nb–Nb": 2.82}, "neighbours": {"Ti": "5 Sn (3 at 2.75 and 2 at 2.82 Å) and 6 Nb at 3.09 Å", "Nb": "2 Nb at 2.82 Å, 6 Ti at 3.09 Å and 6 Sn at 3.09 Å", "Sn": "5 Ti (3 at 2.75 and 2 at 2.82 Å) and 6 Nb at 3.09 Å"}, "shortest_distances_of_other_pairs_Å": {"Ti–Ti": 3.93, "Sn–Sn": 3.93}, "lowest_mixture_of_other_formulas": [{"formula": "Ti3NbSn2", "space_group": "P-3m1", "share_of_atoms": 0.4, "formation_energy_eV_per_atom": -0.379, "structure_is_by_analogy": true}, {"formula": "Nb3Sn", "space_group": "Pm-3n", "share_of_atoms": 0.356, "formation_energy_eV_per_atom": -0.226, "structure_is_from": "the Materials Project"}, {"formula": "Ti6Sn5", "space_group": "P6_3/mmc", "share_of_atoms": 0.244, "formation_energy_eV_per_atom": -0.397, "structure_is_from": "the Materials Project"}], "energy_above_that_mixture_meV_per_atom": 14}, "structure": {"cell": {"a": 4.756, "c": 5.635}, "sites": [["Ti", "2c", "1/3", "2/3", 0.25], ["Nb", "2a", 0, 0, 0], ["Sn", "2d", "1/3", "2/3", 0.75]], "relaxed_in": "r²SCAN", "before_relaxation": {"source": "a guess, made by putting other elements into another crystal's structure, and relaxing or resizing it with learned potentials", "space_group": "P6_3/mmc", "cell": {"a": 4.754, "c": 5.611}, "sites": [["Ti", "2c", "1/3", "2/3", 0.25], ["Nb", "2a", 0, 0, 0], ["Sn", "2d", "1/3", "2/3", 0.75]]}}, "notes_on_the_results": {"notes": ["Another structure of this formula, one from OQMD in space group Cmcm, lies 2 meV per atom below the crystal, which counts as a tie, and has nearly the same volume.", "The relaxed crystal is itself among the listed phases, one built by analogy with a form of TiNbGa.", "No lower state came from starting with parallel or opposed spins. The first, coarse run had moments, which died in the relaxation."]}, "run_times": {"relaxation_and_ground_state": ["The learned potential PET-MAD, first guess at the structure, which DFT may not use (6 atoms): 14 s on 4 vCPUs (AMD EPYC).", "r²SCAN single point, 8 runs (6 atoms): from 6 s (448 k-points, light settings) to 13 s (448 k-points, spin-polarised, light settings) on 4 vCPUs (AMD EPYC), summing to 66 s.", "r²SCAN single point, 4 runs (12 atoms, spin-polarised, light settings): from 8 s (224 k-points) to 15 s (256 k-points) on 16 vCPUs (AMD EPYC), summing to 44 s.", "r²SCAN relaxation, 3 runs (6 atoms): from 4 s (1,089 k-points, 3 steps) to 9 s (448 k-points, spin-polarised, 5 steps) on 16 vCPUs (AMD EPYC), summing to 20 s.", "r²SCAN single point with band energies (6 atoms, 448 k-points, bands at 176 k-points): 14 s on 4 vCPUs (AMD EPYC).", "r²SCAN single point with density of states (6 atoms, 180 k-points, 1,440-point k-mesh for the density of states): 9 s on 4 vCPUs (AMD EPYC).", "r²SCAN+SOC single point with density of states (6 atoms, 180 k-points, 1,440-point k-mesh for the density of states): 11 s on 16 vCPUs (AMD EPYC).", "Together these used 27 vCPU-minutes."]}}